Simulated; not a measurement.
{"formula": "La3CeO6", "space_group": "R-3", "property": "magnetic ordering temperature, exchange couplings and magnons", "method": {"name": "r²SCAN+U (U = 1 eV on Ce) fit to collinear orders' energies, with a classical Monte Carlo", "program": "The DFT code and UppASD 6.0.2", "known_error": "Our tests had too few crystals with such spins to give its error."}, "notes": ["These values belong to the calculated collinear order, which may well not be the real one, and another order would have others.", "The couplings are from the energies of collinear orders, with the relaxed crystal held. 10 runs were made, in cells of up to 40 atoms. The k-meshes have 24 to 54 points.", "The Curie–Weiss temperature is much rougher than an ordering temperature, and can have the wrong sign where couplings compete.", "With the same couplings, quantum spins S would have mean-field and Curie–Weiss temperatures (S + 1)/S times as large as these classical ones.", "With a U the couplings and magnons may still be too strong. Classical spins order too low, which can hide that in the temperature.", "An element's sites are numbered as they come in the structure.", "The remaining notes are on the crystal's structure and ground state.", "In our tests on UO₂, CeO₂ and CeF₃, the gap in r²SCAN+U was about 1 to 3 eV too narrow (against the measured gaps in Chen and Kaltsoyannis, J. Phys. Chem. C 126, 11426, 2022; Lukens et al., Chemical Science, 2023; and Itoh et al., Journal of Luminescence, 2009).", "r²SCAN+U can choose the wrong magnetic order, or give one to a crystal that really has none."], "caution": "Some of these results are doubtful; see the notes after them.", "structure": {"cell": {"a": 10.258, "c": 12.032}, "sites": [["La", "18f", 0.0369, 0.2653, 0.2112], ["Ce", "3a", 0, 0, 0], ["Ce", "3b", 0, 0, 0.5], ["O", "18f", 0.0279, 0.1867, 0.8703], ["O", "18f", 0.0293, 0.2195, 0.4052]], "relaxed_in": "r²SCAN+U (U = 1 eV on Ce)", "starting_structure": "a calculated one from the Alexandria database"}, "values": {"curie_temperature_K": null}, "ground_state": {"method": "r²SCAN+U", "program": "dft", "energy_above_hull_meV_per_atom": 17, "magnetic_order": "ferromagnetic", "kind_of_order_is_decided_in_this_method": false}, "notes_on_the_results": {"notes": ["Because of the f moments of Ce, none of the figures below is given as a value.", "They are fitted to E = −Σ J e·e over pairs of unit vectors, so a positive J favours parallel spins. There are 4 couplings, out to 7.2 Å, which take in those of longer bonds. The fit misses the energies by 0.00 meV per spin, where those energies span 0.13 meV per spin. The spins are Ce1 1.0 and Ce2 1.0 μB, by the orders' net moments. Spin–orbit coupling is left out, and the functional describes the f moments of Ce badly, so what follows may be far from the truth.", "The chief couplings in meV, each with the first atom's number of such neighbours: Ce1–Ce2 +0.06 (2 at 6.02 Å), 0.00 (6 at 6.25 Å); Ce1–Ce1 0.00 (6 at 7.15 Å); Ce2–Ce2 0.00 (6 at 7.15 Å).", "All of one atom's couplings add up to: Ce1 +0.11, Ce2 +0.13 meV.", "Cooled in UppASD, the model ends in a spiral or canted state, under 0.01 meV per spin below this order. That gain is 6.1% of the cooled state's energy. In that state the Ce1–Ce1 pairs at 7.15 Å that are parallel in this order have a mean cosine of −0.50, and the Ce2–Ce2 pairs at 7.15 Å that are parallel in this order have a mean cosine of −0.50.", "In a classical Monte Carlo (UppASD) the cooled state orders at 0.08 K, against 0.49 K in mean field. That state isn't the collinear order that was calculated. Its couplings of over a twentieth of the strongest join the spins only into chains. The Monte Carlo's figure then rests on what little holds the order together, and on the shape of the sample that was simulated, so it isn't given as a value. Whether and where the real crystal orders would also depend on quantum fluctuations and on the anisotropy, which is left out. The Curie–Weiss temperature is +0.46 K for these classical spins.", "The remaining notes are on the crystal's structure and ground state.", "Another structure of this formula, one built by analogy in space group P1, lies 16 meV per atom below the crystal.", "The magnetic order is undecided, since the lowest states are too close to rank with confidence."]}, "run_times": {"this_property": ["r²SCAN+U single point, 10 runs (spin-polarised): from 12 s (20 atoms, 54 k-points) to 3.5 min (40 atoms, 24 k-points) on 16 vCPUs, summing to 11 min.", "UppASD, classical Heisenberg Monte Carlo temperature scan with the model's ground state (2 spins and 14 couplings per cell, supercells of some thousands of spins): 24 s on 16 vCPUs (Intel Xeon).", "Together these used 2.9 vCPU-hours."]}}